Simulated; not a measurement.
{"formula": "HfIr7", "space_group": "Fm-3m", "property": "plasma frequency and Fermi velocity", "method": {"name": "r²SCAN", "program": "The DFT code and BoltzTraP2 26.3.1", "known_error": "In our tests on 28 metals, its plasma frequencies missed the measured ones by 13% in the median and were mostly too high, most of all in the magnets Fe and FeSn, at 1.7 and 2.6 times the measured."}, "notes": ["BoltzTraP2 interpolated the bands from 413 irreducible k-points. The sums over the Fermi surface are at 300 K, without spin–orbit coupling. The plasma frequency is Drude's, unscreened. All electrons are taken to have one mean free path λ, which isn't calculated. Correlations that make electrons heavier are left out."], "values": {"plasma_frequency_eV": 7.36, "rms_fermi_velocity_1e5_m_per_s": 6.61, "resistivity_times_mean_free_path_1e-16_ohm_m2": 6.67}, "structure": {"cell": {"a": 7.785}, "sites": [["Hf", "4a", 0, 0, 0], ["Ir", "4b", 0.5, 0.5, 0.5], ["Ir", "24d", 0, 0.25, 0.25]], "relaxed_in": "r²SCAN", "starting_structure": "a calculated one from the Alexandria database"}, "ground_state": {"method": "r²SCAN", "program": "dft", "energy_above_hull_meV_per_atom": 11, "magnetic_order": "none"}, "notes_on_the_results": {"notes": ["On their own k-mesh, these sums have 0.70 states per eV and atom at the Fermi level."]}, "run_times": {"this_property": ["r²SCAN single point with band energies, 6 runs (8 atoms): from 11 s (7×7×7 k-mesh, bands at 35 k-points) to 21 s (7×7×7 k-mesh, bands at 165 k-points) on 4 vCPUs (AMD EPYC), summing to 90 s.", "r²SCAN single point with band energies, 5 runs (8 atoms): from 9 s (9×9×9 k-mesh, bands at 413 k-points) to 12 s (9×9×9 k-mesh, bands at 320 k-points) on 16 vCPUs (AMD EPYC), summing to 53 s.", "BoltzTraP2, band interpolation and Boltzmann transport, 4 runs (8 atoms, 13 bands): from 16 s (35 irreducible k-points) to 24 s (165 irreducible k-points) on 4 vCPUs (AMD EPYC), summing to 81 s.", "Together these used 26 vCPU-minutes."]}}